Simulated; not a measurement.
{"series": "The ions of Y(O)X, in the gas", "what_changes": "the ligand X", "about": "These values are gathered from the members' own records, and the series may have further members that aren't given here. A pair of members is compared in the methods that have both. The methods disagree on it if two put it in opposite orders, each by more than any stated margin, and it's otherwise too close to tell if one is within that margin. Signs are counted likewise. A percentage is null where the mean size is within the margin. Agreement between methods doesn't show that they're right.", "quantities": [{"quantity": "the vertical ionisation energy, in eV", "methods_and_checks": ["Single points in PySCF, in a triple-zeta basis with diffuse functions (quadruple zeta for CCSD(T)), on ωB97X-D3(BJ) structures, with a shared spin–orbit shift and, unless the value is vertical, zero-point energy. A member may never have been made. The check that follows covers only the members that are marked as within it. On 24 measured vertical ionisation energies of transition metals' compounds (d⁰ and d¹⁰ halides and oxides, metallocenes and two carbonyls), ωB97M-V is off by a mean of 0.22 eV (2.3%), which passes the limit of 5% that was set beforehand, as do its trends."], "members": [{"member": "YOF (X = F)", "ωB97M-V": 9.02, "PBE0-D3(BJ)": 9.02, "r²SCAN-D4": 8.99, "B2GP-PLYP-D3(BJ)": 9.24, "CCSD(T)": 9.18}, {"member": "YOCl (X = Cl)", "ωB97M-V": 9.31, "PBE0-D3(BJ)": 9.19, "r²SCAN-D4": 9.07, "B2GP-PLYP-D3(BJ)": 9.52, "CCSD(T)": 9.45}, {"member": "YOBr (X = Br)", "ωB97M-V": 9.29, "PBE0-D3(BJ)": 9.06, "r²SCAN-D4": 8.92, "B2GP-PLYP-D3(BJ)": 9.5, "CCSD(T)": 9.41}, {"member": "YO(OH) (X = OH, hydroxo)", "ωB97M-V": 8.59, "PBE0-D3(BJ)": 8.57, "r²SCAN-D4": 8.52, "B2GP-PLYP-D3(BJ)": 8.8, "CCSD(T)": 8.74}], "agreement": {"margin": 0.05, "all methods": {"on_each_member's_sign": {"agree": 4, "disagree": 0}, "on_each_pair's_order": {"agree": 4, "disagree": 1, "too_close_to_tell": 1}}, "PBE0-D3(BJ) against ωB97M-V": {"on_each_member's_sign": {"agree": 4, "disagree": 0}, "on_each_pair's_order": {"agree": 4, "disagree": 0, "too_close_to_tell": 2}, "mean_difference": -0.0925, "mean_absolute_difference_as_percent_of_the_mean_size": 1.0, "mean_absolute_difference_in_changes_between_members_as_percent_of_their_mean_size": 32.5}, "r²SCAN-D4 against ωB97M-V": {"on_each_member's_sign": {"agree": 4, "disagree": 0}, "on_each_pair's_order": {"agree": 4, "disagree": 1, "too_close_to_tell": 1}, "mean_difference": -0.177, "mean_absolute_difference_as_percent_of_the_mean_size": 2.0, "mean_absolute_difference_in_changes_between_members_as_percent_of_their_mean_size": 49.0}, "B2GP-PLYP-D3(BJ) against ωB97M-V": {"on_each_member's_sign": {"agree": 4, "disagree": 0}, "on_each_pair's_order": {"agree": 5, "disagree": 0, "too_close_to_tell": 1}, "mean_difference": 0.213, "mean_absolute_difference_as_percent_of_the_mean_size": 2.3, "mean_absolute_difference_in_changes_between_members_as_percent_of_their_mean_size": 1.2}, "CCSD(T) against ωB97M-V": {"on_each_member's_sign": {"agree": 4, "disagree": 0}, "on_each_pair's_order": {"agree": 5, "disagree": 0, "too_close_to_tell": 1}, "mean_difference": 0.143, "mean_absolute_difference_as_percent_of_the_mean_size": 1.6, "mean_absolute_difference_in_changes_between_members_as_percent_of_their_mean_size": 5.3}}}, {"quantity": "the adiabatic ionisation energy, in eV", "methods_and_checks": ["Single points in PySCF, in a triple-zeta basis with diffuse functions (quadruple zeta for CCSD(T)), on ωB97X-D3(BJ) structures, with a shared spin–orbit shift and, unless the value is vertical, zero-point energy. A member may never have been made. Each ion has the lowest form that any start reached. Other isomers weren't searched for, and may lie lower. The check that follows covers only the members that are marked as within it. On 23 measured adiabatic ionisation energies of transition metals' compounds (small oxides, carbonyls, Cp compounds and three monofluorides), ωB97M-V is off by a mean of 0.22 eV (2.9%), which passes the limit of 5% that was set beforehand, as do its trends."], "members": [{"member": "YOF (X = F)", "ωB97M-V": 8.44, "PBE0-D3(BJ)": 8.45, "r²SCAN-D4": 8.46, "B2GP-PLYP-D3(BJ)": 8.66, "CCSD(T)": 8.64}, {"member": "YOCl (X = Cl)", "ωB97M-V": 8.8, "PBE0-D3(BJ)": 8.76, "r²SCAN-D4": 8.75, "B2GP-PLYP-D3(BJ)": 9.0, "CCSD(T)": 9.0}, {"member": "YOBr (X = Br)", "ωB97M-V": 8.84, "PBE0-D3(BJ)": 8.78, "r²SCAN-D4": 8.76, "B2GP-PLYP-D3(BJ)": 9.03, "CCSD(T)": 9.05}, {"member": "YO(OH) (X = OH, hydroxo)", "ωB97M-V": 7.98, "PBE0-D3(BJ)": 7.97, "r²SCAN-D4": 8.0, "B2GP-PLYP-D3(BJ)": 8.19, "CCSD(T)": 8.18}], "agreement": {"margin": 0.05, "all methods": {"on_each_member's_sign": {"agree": 4, "disagree": 0}, "on_each_pair's_order": {"agree": 5, "disagree": 0, "too_close_to_tell": 1}}, "PBE0-D3(BJ) against ωB97M-V": {"on_each_member's_sign": {"agree": 4, "disagree": 0}, "on_each_pair's_order": {"agree": 5, "disagree": 0, "too_close_to_tell": 1}, "mean_difference": -0.025, "mean_absolute_difference_as_percent_of_the_mean_size": 0.4, "mean_absolute_difference_in_changes_between_members_as_percent_of_their_mean_size": 8.2}, "r²SCAN-D4 against ωB97M-V": {"on_each_member's_sign": {"agree": 4, "disagree": 0}, "on_each_pair's_order": {"agree": 5, "disagree": 0, "too_close_to_tell": 1}, "mean_difference": -0.0225, "mean_absolute_difference_as_percent_of_the_mean_size": 0.5, "mean_absolute_difference_in_changes_between_members_as_percent_of_their_mean_size": 12.6}, "B2GP-PLYP-D3(BJ) against ωB97M-V": {"on_each_member's_sign": {"agree": 4, "disagree": 0}, "on_each_pair's_order": {"agree": 5, "disagree": 0, "too_close_to_tell": 1}, "mean_difference": 0.205, "mean_absolute_difference_as_percent_of_the_mean_size": 2.4, "mean_absolute_difference_in_changes_between_members_as_percent_of_their_mean_size": 3.4}, "CCSD(T) against ωB97M-V": {"on_each_member's_sign": {"agree": 4, "disagree": 0}, "on_each_pair's_order": {"agree": 5, "disagree": 0, "too_close_to_tell": 1}, "mean_difference": 0.203, "mean_absolute_difference_as_percent_of_the_mean_size": 2.4, "mean_absolute_difference_in_changes_between_members_as_percent_of_their_mean_size": 1.0}}}, {"quantity": "the adiabatic electron affinity, in eV", "methods_and_checks": ["Single points in PySCF, in a triple-zeta basis with diffuse functions (quadruple zeta for CCSD(T)), on ωB97X-D3(BJ) structures, with a shared spin–orbit shift and, unless the value is vertical, zero-point energy. A member may never have been made. Each ion has the lowest form that any start reached. Other isomers weren't searched for, and may lie lower. The check that follows covers only the members that are marked as within it. On 36 measured adiabatic electron affinities of transition metals' compounds (mostly oxides and carbonyls, with only two halides), ωB97M-V is off by a mean of 0.20 eV (9.8%), which passes the limit of 12% that was set beforehand, as do its trends."], "members": [{"member": "YOF (X = F)", "ωB97M-V": 1.12, "PBE0-D3(BJ)": 1.24, "r²SCAN-D4": 1.21, "B2GP-PLYP-D3(BJ)": 1.24, "CCSD(T)": 1.28}, {"member": "YOCl (X = Cl)", "ωB97M-V": 1.28, "PBE0-D3(BJ)": 1.4, "r²SCAN-D4": 1.37, "B2GP-PLYP-D3(BJ)": 1.4, "CCSD(T)": 1.44}, {"member": "YOBr (X = Br)", "ωB97M-V": 1.32, "PBE0-D3(BJ)": 1.43, "r²SCAN-D4": 1.41, "B2GP-PLYP-D3(BJ)": 1.44, "CCSD(T)": 1.48}, {"member": "YO(OH) (X = OH, hydroxo)", "ωB97M-V": 0.92, "PBE0-D3(BJ)": 1.05, "r²SCAN-D4": 1.02, "B2GP-PLYP-D3(BJ)": 1.04, "CCSD(T)": 1.09}], "agreement": {"margin": 0.05, "all methods": {"on_each_member's_sign": {"agree": 4, "disagree": 0}, "on_each_pair's_order": {"agree": 5, "disagree": 0, "too_close_to_tell": 1}}, "PBE0-D3(BJ) against ωB97M-V": {"on_each_member's_sign": {"agree": 4, "disagree": 0}, "on_each_pair's_order": {"agree": 5, "disagree": 0, "too_close_to_tell": 1}, "mean_difference": 0.12, "mean_absolute_difference_as_percent_of_the_mean_size": 10.3, "mean_absolute_difference_in_changes_between_members_as_percent_of_their_mean_size": 4.4}, "r²SCAN-D4 against ωB97M-V": {"on_each_member's_sign": {"agree": 4, "disagree": 0}, "on_each_pair's_order": {"agree": 5, "disagree": 0, "too_close_to_tell": 1}, "mean_difference": 0.0925, "mean_absolute_difference_as_percent_of_the_mean_size": 8.0, "mean_absolute_difference_in_changes_between_members_as_percent_of_their_mean_size": 2.2}, "B2GP-PLYP-D3(BJ) against ωB97M-V": {"on_each_member's_sign": {"agree": 4, "disagree": 0}, "on_each_pair's_order": {"agree": 5, "disagree": 0, "too_close_to_tell": 1}, "mean_difference": 0.12, "mean_absolute_difference_as_percent_of_the_mean_size": 10.3, "mean_absolute_difference_in_changes_between_members_as_percent_of_their_mean_size": 0.0}, "CCSD(T) against ωB97M-V": {"on_each_member's_sign": {"agree": 4, "disagree": 0}, "on_each_pair's_order": {"agree": 5, "disagree": 0, "too_close_to_tell": 1}, "mean_difference": 0.162, "mean_absolute_difference_as_percent_of_the_mean_size": 14.0, "mean_absolute_difference_in_changes_between_members_as_percent_of_their_mean_size": 2.2}}}, {"quantity": "the peak of the total cross section for ionisation by electrons, in Å²", "methods_and_checks": ["The binary-encounter-Bethe (BEB) model, on PySCF's Hartree–Fock orbitals with its threshold moved to DFT's ionisation energy, or on G₀W₀'s levels from ωB97X-D3(BJ). Both have core potentials beyond Ne. On 1 measured peak cross section of a transition metal's compound, BEB on Hartree–Fock's levels is off by 0.30 Å² (2.0%), but that is too few to judge."], "members": [{"member": "YOF (X = F)", "BEB on Hartree–Fock's levels": 7.43, "BEB on G₀W₀'s levels": 8.53}, {"member": "YOCl (X = Cl)", "BEB on Hartree–Fock's levels": 9.81, "BEB on G₀W₀'s levels": 11.0}, {"member": "YOBr (X = Br)", "BEB on Hartree–Fock's levels": 10.5, "BEB on G₀W₀'s levels": 11.7}, {"member": "YO(OH) (X = OH, hydroxo)", "BEB on Hartree–Fock's levels": 8.69, "BEB on G₀W₀'s levels": 9.97}], "agreement": {"BEB on G₀W₀'s levels against BEB on Hartree–Fock's levels": {"on_each_member's_sign": {"agree": 4, "disagree": 0}, "on_each_pair's_order": {"agree": 6, "disagree": 0}, "mean_difference": 1.19, "mean_absolute_difference_as_percent_of_the_mean_size": 13.1, "mean_absolute_difference_in_changes_between_members_as_percent_of_their_mean_size": 5.3}}}, {"quantity": "the mean static electronic polarisability, in Å³", "methods_and_checks": ["ωB97M-V without its VV10 term, in PySCF, with all electrons in x2c-TZVPPall and diffuse functions. The polarisability is the electronic part alone, from the dipole in small static fields. The check that follows covers only the members that are marked as within it. On 16 measured polarisabilities (of hydrides, halides, three metallocenes and OsO4), ωB97M-V is off by a mean of 0.31 Å³ (3.6%), which passes the limit of 6% that was set beforehand, as do its trends."], "members": [{"member": "YOF (X = F)", "ωB97M-V": 5.25}, {"member": "YOCl (X = Cl)", "ωB97M-V": 7.6}, {"member": "YOBr (X = Br)", "ωB97M-V": 8.89}, {"member": "YO(OH) (X = OH, hydroxo)", "ωB97M-V": 6.28}]}]}